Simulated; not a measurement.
{"formula": "Ag2CuAsS4", "space_group": "I-4", "property": "Pockels effect", "method": {"name": "r²SCAN perturbation theory for χ⁽²⁾, the Raman tensors, the Born charges and the vibrations at Γ, in a clamped cell at 0 K and at low optical frequency", "program": "The DFT code, with our own scripts for combining those by Veithen, Gonze and Ghosez's formula", "known_error": "The error of these figures isn't known, since our tests against measurement counted no such run."}, "notes": ["Copper's filled 3d levels lie too high in r²SCAN, which often makes the gap far too narrow, so the electrons' response may be several times too large.", "The remaining notes are on the crystal's structure and ground state.", "r²SCAN puts Cu's and Ag's filled d levels too high, so such a compound's gap is typically 0.6 to 1.1 eV too narrow, and can close."], "caution": "Some of these results are doubtful; see the notes after them.", "structure": {"cell": {"a": 5.696, "c": 10.343}, "sites": [["Ag", "2a", 0, 0, 0], ["Ag", "2c", 0, 0.5, 0.25], ["Cu", "2b", 0, 0, 0.5], ["As", "2d", 0, 0.5, 0.75], ["S", "8g", 0.2045, 0.7426, 0.6251]], "relaxed_in": "r²SCAN", "starting_structure": "a calculated one from the Alexandria database"}, "values": {"largest_r_pm_per_V": null, "largest_n3r_pm_per_V": null, "largest_n3r_over_the_permittivity_along_the_field_pm_per_V": null}, "ground_state": {"method": "r²SCAN", "program": "dft", "energy_above_hull_meV_per_atom": 13, "magnetic_order": "none"}, "notes_on_the_results": {"notes": ["This run failed a check, so its figures are only in these notes, as calculated, and aren't given as values. In r²SCAN the least direct gap is only 0.60 eV, under our limit of 0.7 eV, below which a response of third order depends strongly on the gap, and may not be converged.", "The electrons' response keeps r²SCAN's own gap, which is about 0.6 eV on its k-mesh, though a mesh can miss the band edges. The cell is clamped, as above its acoustic resonances, so the part that a piezoelectric strain adds is left out.", "r in pm/V, with its electrons' and its ions' parts in brackets, and x, y and z along a, b and c: r₆₃ = +7.74 (+6.89, +0.85), r₄₁ = +7.59 (+6.47, +1.12), r₁₃ = −5.10 (−5.28, +0.17), r₅₁ = −4.53 (−4.96, +0.43), and symmetry gives the rest.", "The largest coefficient for any polarisation of the light and direction of the field is 10.4 pm/V, for light polarised at θ = 56° from z and φ = −28° from x, and a field at θ = 52° from z and φ = −31° from x. The clamped permittivity along that field is 12.4.", "Of that coefficient, taken as positive, the electrons give +9.58 pm/V and the ions +0.80. The ions' largest parts come from the vibrations at 251 cm⁻¹ (+1.45 pm/V, with its kinetic energy 75% on S and 14% on Cu), 347 cm⁻¹ (−0.85 pm/V, with 69% on S and 31% on As) and 20 cm⁻¹ (−0.58 pm/V, with 76% on Ag and 15% on S).", "The electrons' refractive index n at low frequency is 3.125 for light polarised across c and 3.223 along it. A field E changes the refractive index n by −n³rE/2.", "The product n³r reaches 326 pm/V, for about the same light and field as r.", "The ratio of n³r to the clamped permittivity along the field reaches 26.2 pm/V, for about the same light and field as r."]}, "run_times": {"this_property": ["r²SCAN DFPT Raman tensors and χ⁽²⁾ with their ground state (8 atoms, 4×4×4 k-mesh, 14×14×14 k-mesh for the density and further k-points of its own for the field's response): 21 min on 16 vCPUs (AMD EPYC).", "r²SCAN DFPT Γ-point phonons, permittivity and Born charges with their ground state (8 atoms, 245 k-points, 9×9×9 k-mesh for the density and further k-points of its own for the field's response): 98 s on 16 vCPUs (AMD EPYC).", "Together these used 6.0 vCPU-hours."]}}